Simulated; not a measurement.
{"formula": "La(OH)2Cl", "space_group": "Pnma", "property": "relaxed structure and formation energy", "method": {"name": "r²SCAN", "program": "dft", "known_error": "On oxides and halides in our tests, it missed measured formation enthalpies by 0.07 eV per atom and volumes by 1% on average. Its competing phases and elements may have used any of our builds. Put on one zero, their energies agreed within 0.13 meV per atom in nine of ten, but about one magnetic run in fifty ended in another state."}, "notes": ["A learned potential took the relaxation's first steps, and DFT finished it. No distortion of lower symmetry was looked for, except any that an order of spins or orbitals brings, so the crystal may be unstable against one.", "The hull is built from a list of measured and predicted phases of these elements, in the same method. Most of those were relaxed by a learned potential and then loosely by DFT, which in a few left the potential's cell as it was.", "The formation energy leaves out zero-point energy, which matters with so much hydrogen.", "A label such as O1 counts that element's sites, in the structure's order.", "The gap in r²SCAN is typically 20 to 30% too narrow, by our tests."], "values": {"formation_energy_eV_per_atom": -2.316, "energy_above_hull_meV_per_atom": 0, "cohesive_energy_eV_per_atom": 4.91, "band_gap_eV": 5.09, "gap_is_direct": true, "least_direct_gap_eV": 5.09, "density_g_per_cm3": 4.32, "volume_Å3_per_atom": 13.33, "magnetic_order": "none", "dimensions_of_bonding": 3, "is_polar": false, "nearest_neighbours_Å": {"O–H": 0.97, "La–O": 2.46, "H–Cl": 2.53}, "neighbours": {"La": "6 O (1 at 2.46, 1 at 2.49 and 4 at 2.54 Å) and 3 Cl (2 at 3.07 and 1 at 3.29 Å)", "O1": "1 H at 0.97 Å and 3 La (1 at 2.49 and 2 at 2.54 Å)", "O2": "1 H at 0.97 Å and 3 La (1 at 2.46 and 2 at 2.54 Å)", "H1": "1 O at 0.97 Å, facing 1 Cl at 2.56 Å (O–H···Cl 172°)", "H2": "1 O at 0.97 Å, facing 2 Cl at 2.53 Å (O–H···Cl 124°)", "Cl": "3 H (2 at 2.53 and 1 at 2.56 Å) (bonded to other atoms) and 3 La (2 at 3.07 and 1 at 3.29 Å)"}, "shortest_distances_of_other_pairs_Å": {"La–La": 3.99}, "lowest_mixture_of_other_formulas": [{"formula": "H2O", "space_group": "Cmc2_1", "share_of_atoms": 0.5, "formation_energy_eV_per_atom": -1.045, "structure_is_from": "the Materials Project"}, {"formula": "LaOCl", "space_group": "P4/nmm", "share_of_atoms": 0.5, "formation_energy_eV_per_atom": -3.51, "structure_is_from": "the Materials Project"}], "energy_above_that_mixture_meV_per_atom": -38}, "structure": {"cell": {"a": 12.691, "b": 3.986, "c": 6.326}, "sites": [["La", "4c", 0.0671, 0.25, 0.2465], ["O", "4c", 0.0419, 0.25, 0.6364], ["O", "4c", 0.4171, 0.25, 0.4999], ["H", "4c", 0.11, 0.25, 0.7053], ["H", "4c", 0.3479, 0.25, 0.4363], ["Cl", "4c", 0.2755, 0.25, 0.9373]], "relaxed_in": "r²SCAN", "before_relaxation": {"source": "a guess, made by putting other elements into another crystal's structure, and relaxing or resizing it with learned potentials", "space_group": "Pnma", "cell": {"a": 12.768, "b": 3.917, "c": 6.412}, "sites": [["La", "4c", 0.0665, 0.25, 0.2479], ["O", "4c", 0.0425, 0.25, 0.635], ["O", "4c", 0.4183, 0.25, 0.5022], ["H", "4c", 0.1104, 0.25, 0.7019], ["H", "4c", 0.3497, 0.25, 0.4389], ["Cl", "4c", 0.2751, 0.25, 0.9289]]}}, "notes_on_the_results": {"notes": ["Through its 6 O and 3 Cl, La shares faces with 2 La, edges with 4 La, and corners with 4 La.", "The formation energy is relative to double hcp La, O₂ molecules, H₂ molecules and Cl₂ molecules.", "Another structure of this formula, one built by analogy with a form of NdO₂H₂Cl, in space group P2_1/m, lies 5 meV per atom below the crystal, which counts as a tie, and has nearly the same volume.", "The relaxed crystal is itself among the listed phases, one built by analogy with a form of SmO₂H₂Cl.", "No moments survive from a start with parallel spins.", "The band gap is direct, at Γ."]}, "run_times": {"relaxation_and_ground_state": ["The learned potential PET-MAD, first guess at the structure, which DFT may not use (24 atoms): 10 s on 4 vCPUs (AMD EPYC).", "r²SCAN single point (24 atoms, 30 k-points, spin-polarised): 26 s on 4 vCPUs (Intel Xeon).", "r²SCAN single point (24 atoms, 150 k-points): 11 s on 16 vCPUs (Intel Xeon).", "r²SCAN relaxation (24 atoms, 30 k-points, 5 steps): 5 s on 16 vCPUs (Intel Xeon).", "r²SCAN single point with band energies (24 atoms, 30 k-points, bands at 56 k-points): 10 s on 16 vCPUs (Intel Xeon).", "r²SCAN single point with band energies (24 atoms, 30 k-points, bands at 4 k-points): 15 s on 4 vCPUs (Intel Xeon).", "Together these used 10 vCPU-minutes."]}}